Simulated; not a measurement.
{"formula": "Ti3O(PO4)3", "space_group": "P2_1/m", "property": "orbital make-up of the electronic states", "method": {"name": "r²SCAN+U (U = 1.4 eV on Ti), with Löwdin's projections of the states", "program": "our DFT code", "known_error": "In our tests on eleven compounds of Cr to Ni, VASP's U, which acts on other orbitals than our DFT code's, gave the d states 1 to 9 points more of the valence edge, in one made the lowest empty state another band's, and moved the d states' centre up by up to 0.4 eV and the anion's p down by up to 0.6 in the five where those were compared, while another choice of orbitals often changes a share by 10 to 60% of itself."}, "notes": ["Our DFT code projects the states on free atoms' orbitals, made orthogonal by Löwdin's method, and our own script averages over energy, so counts and shares are approximate.", "A shell's centre is the mean energy of the middle 80% of its filled states, over all its element's atoms, and its marks are the means around their 10% and 90% points. Its count includes its share of the bonds, so a formally empty shell has one too.", "What a shell has below the lowest energy that is counted, as in the 2s bands of N, O and F, is left out, so its count can be short.", "Energies are from the valence-band top, and states are counted down to −12 eV. A shell may have gaps between its marks, so its centre is a mean and needn't be a level. Weight in a distant band can pull a mark far out, and the centre too.", "The U lowers the filled states of the shell that it acts on and raises the empty ones, so these figures depend on its size.", "The shares of the highest filled and the lowest empty state are means over any states that are degenerate with them. Those within 0.3 eV can differ, since a flatter band nearby can outweigh that state.", "The rest of the states lies in shells that aren't named, such as most elements' outer s, or in no orbital, as between the atoms. Most metals' empty p shells aren't projected on, so their neighbours' counts and shares take in part of that weight.", "The remaining notes are on the crystal's structure and ground state.", "r²SCAN+U can choose the wrong magnetic order, or give one to a crystal that really has none.", "A U can give moments to a compound with one d electron that really has none, as it does the metal SrVO₃, and VO₂, whose ions really pair."], "caution": "The crystal's structure or ground state is in some doubt; see the notes after the results.", "values": {"filled_shells": {"Ti 3d": {"electrons_per_atom": 2.0, "centre_eV": -5.03, "lower_mark_eV": -8.6, "upper_mark_eV": -0.4}, "P 3p": {"electrons_per_atom": 1.0, "centre_eV": -7.39, "lower_mark_eV": -8.5, "upper_mark_eV": -4.6}, "O 2p": {"electrons_per_atom": 5.0, "centre_eV": -5.05, "lower_mark_eV": -8.5, "upper_mark_eV": -2.8}}, "shares_within_0.3_eV_of_the_valence_band_top_percent": {"Ti 3d": 90, "O 2p": 8, "the rest": 2}, "shares_within_0.3_eV_of_the_conduction_band_bottom_percent": {"Ti 3d": 81, "O 2p": 13, "P 3p": 2, "the rest": 4}, "shares_of_the_highest_filled_state_percent": {"Ti 3d": 88, "O 2p": 10, "the rest": 2}, "shares_of_the_lowest_empty_state_percent": {"Ti 3d": 82, "O 2p": 10, "P 3p": 3, "the rest": 5}}, "structure": {"cell": {"a": 7.674, "b": 6.349, "c": 10.287, "beta": 97.98}, "sites": [["Ti", "2a", 0, 0, 0], ["Ti", "2e", 0.2103, 0.25, 0.5568], ["Ti", "2e", 0.6464, 0.25, 0.8139], ["P", "2e", 0.2635, 0.25, 0.2311], ["P", "2e", 0.3002, 0.25, 0.8749], ["P", "2e", 0.7837, 0.25, 0.5196], ["O", "2e", 0.0909, 0.25, 0.1315], ["O", "2e", 0.2142, 0.25, 0.3731], ["O", "2e", 0.3379, 0.25, 0.7285], ["O", "2e", 0.4913, 0.25, 0.9448], ["O", "2e", 0.6655, 0.25, 0.6248], ["O", "2e", 0.8628, 0.25, 0.9009], ["O", "2e", 0.9818, 0.25, 0.5847], ["O", "4f", 0.1992, 0.0534, 0.903], ["O", "4f", 0.2451, 0.5518, 0.5643], ["O", "4f", 0.3682, 0.0541, 0.2087]], "relaxed_in": "r²SCAN+U (U = 1.4 eV on Ti)", "starting_structure": "a calculated one from the Materials Project"}, "ground_state": {"method": "r²SCAN+U", "program": "our DFT code", "energy_above_hull_meV_per_atom": 33, "magnetic_order": "antiferromagnetic"}, "notes_on_the_results": {"notes": ["The remaining notes are on the crystal's structure and ground state.", "The electrons with a U may settle in several states, and this is the lowest that a search found in this cell."]}, "run_times": {"this_property": ["Our DFT code, r²SCAN+U single point with density of states (38 atoms, 48 k-points, 432-point k-mesh for the density of states, spin-polarised): 5.1 min on 16 vCPUs (AMD EPYC)."]}}